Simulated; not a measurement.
{"formula": "CdZn4Te5", "space_group": "P3m1", "property": "piezoelectric response", "method": {"name": "r²SCAN+rVV10, from the Berry phases and stresses of strained cells, the Born charges and the vibrations at Γ, at 0 K, with the response to a field in r²SCAN", "program": "dft", "known_error": "In our tests of r²SCAN on three crystals like wurtzite, d₃₃ was 2 to 20% from the measured one, and a soft crystal's coefficients, or those whose electrons' and atoms' parts largely cancel, can be much further off."}, "notes": ["The coefficients are the independent ones of one domain, in Voigt's notation, with x along a and y in the plane of a and b. e is for a held strain, and d for a free crystal. Both change sign in the inverted crystal.", "The values leave out spin–orbit coupling.", "The remaining notes are on the crystal's structure and ground state.", "The gap in r²SCAN+rVV10 is typically 20 to 30% too narrow, by our tests.", "With spin–orbit coupling a gap in r²SCAN+rVV10 is usually too narrow, so it needn't be nearer the real one than the gap without."], "caution": "Some of these results are doubtful; see the notes after them.", "values": {"largest_longitudinal_e_C_per_m2": 0.07, "largest_longitudinal_d_pC_per_N": 1.5, "largest_shear_d_pC_per_N": 2.9, "size_of_hydrostatic_d_pC_per_N": 0.8, "largest_longitudinal_g_mV_m_per_N": 17.4, "largest_thickness_coupling_k2_percent": 0.1, "largest_shear_thickness_coupling_k2_percent": 0.2, "largest_clamped_film_e31f_C_per_m2": 0.08, "largest_harvesting_figure_GPa": 0.07, "e_C_per_m2": {"e15": -0.03, "e22": 0.05, "e31": -0.03, "e33": -0.07}, "d_pC_per_N": {"d15": -1.5, "d22": 1.2, "d31": -0.1, "d33": -0.6}, "elastic_constants_GPa": {"C11": 78.8, "C12": 37.0, "C13": 28.6, "C33": 100, "C44": 17.1, "C14": 0.0}}, "structure": {"cell": {"a": 4.34, "c": 35.983}, "sites": [["Cd", "1a", 0, 0, 0], ["Cd", "1a", 0, 0, 0.2073], ["Zn", "1a", 0, 0, 0.4069], ["Zn", "1a", 0, 0, 0.602], ["Zn", "1a", 0, 0, 0.7971], ["Zn", "1b", "1/3", "2/3", 0.1017], ["Zn", "1b", "1/3", "2/3", 0.3093], ["Zn", "1b", "1/3", "2/3", 0.5044], ["Zn", "1b", "1/3", "2/3", 0.6995], ["Zn", "1b", "1/3", "2/3", 0.8944], ["Te", "1a", 0, 0, 0.0779], ["Te", "1a", 0, 0, 0.2852], ["Te", "1a", 0, 0, 0.4802], ["Te", "1a", 0, 0, 0.6754], ["Te", "1a", 0, 0, 0.8705], ["Te", "1b", "1/3", "2/3", 0.1748], ["Te", "1b", "1/3", "2/3", 0.3827], ["Te", "1b", "1/3", "2/3", 0.5778], ["Te", "1b", "1/3", "2/3", 0.7729], ["Te", "1b", "1/3", "2/3", 0.9675]], "relaxed_in": "r²SCAN+rVV10", "starting_structure": "a calculated one from the Alexandria database"}, "ground_state": {"method": "r²SCAN+rVV10", "program": "dft", "energy_above_hull_meV_per_atom": 18, "magnetic_order": "none"}, "notes_on_the_results": {"notes": ["The longitudinal e is largest in size along (x, y, z) = (0.00, −0.85, 0.53), at −0.07 C/m². Of that, +0.29 comes from the electrons with the atoms held, and −0.36 from the atoms' shifts.", "A plate's most nearly longitudinal thickness vibration has a coupling k² of up to 0.1%, with the plate's normal along (x, y, z) = (0.00, −0.85, 0.53). Along it, the static permittivity with the cell held is 10.1, and the stiffness against stretching is 74 GPa. A shear thickness vibration's k² is up to 0.2%, with the normal along (x, y, z) = (0.45, 0.85, 0.27). Its motion is along (x, y, z) = (0.72, −0.50, 0.48), with an e of 0.05 C/m² in size and a stiffness at zero field of 20.6 GPa. The static permittivity along that normal is 10.0.", "In a film that its substrate holds in the plane, the transverse coefficient e₃₁,f, which is the charge on its faces for a stretch in the plane, is up to 0.08 C/m² in size, with the film's normal along (x, y, z) = (0.00, −1.00, 0.07). With that normal, e₃₁,f is +0.08 C/m² for a stretch along (x, y, z) = (1.00, 0.00, 0.00), against +0.02 for one across that. Of the +0.08, +0.03 comes from the electrons with the atoms held, and +0.05 from the atoms' shifts, to which the vibration at 153 cm⁻¹ (50% Te and 50% Cd, by kinetic energy) gives +0.19. The harvesting figure e₃₁,f²/ε is up to 0.07 GPa, with the normal along (x, y, z) = (0.00, −1.00, 0.06), where the film's relative permittivity is 10.0.", "In size, the largest longitudinal d is 1.5 pC/N, along (x, y, z) = (0.00, −0.93, 0.36). The largest voltage coefficient g of a plate with electrodes on its faces, which is d over the free crystal's permittivity, both along its normal, is 17.4 mV m/N, along (x, y, z) = (0.00, −0.94, 0.35). The largest shear coefficient of any cut is 2.9 pC/N in size, with the field along a, and the shear in a plane that contains the field. The hydrostatic coefficient, which is the polarisation that an equal pressure on all sides gives, is 0.8 pC/N in size. For a field along the polar axis, in whichever sense gives the larger result, the least of the three principal strain coefficients is 0.1 pC/N. That is no further from zero than its error of 0.8 pC/N, so its sign isn't settled.", "No total e here reaches 0.1 C/m², and two programs' values can differ by 0.02 C/m², so e and the figures that follow from it are rough.", "The lowest vibration at Γ, at 15 cm⁻¹, is too near zero to tell whether the crystal would distort.", "The remaining notes are on the crystal's structure and ground state.", "The ground state's band edges weren't searched for again with spin–orbit coupling, so its gap with that may be too wide."]}, "run_times": {"this_property": ["r²SCAN+rVV10 finite-difference Γ-point phonons with their ground state (20 atoms, 49 k-points): 7.7 min on 16 vCPUs (AMD EPYC).", "r²SCAN DFPT permittivity and Born charges with their ground state (20 atoms, 49 k-points, 242-point k-mesh for the density and further k-points of its own for the field's response): 10 s on one H100 GPU.", "r²SCAN+rVV10 single point with Berry-phase polarisation, 5 runs (20 atoms, 64 k-points): 4.4 to 16 min each on 4 vCPUs, summing to 37 min.", "Together these used 4.5 vCPU-hours and 10 s of an H100."]}}